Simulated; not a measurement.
{"material": "amorphous Ta₈₇Hf₇Ti₆ oxide", "family": "optical oxide films and glasses", "design": {"base": "Ta", "second": "Hf", "second_percent": 7, "third": "Ti", "third_percent": 6, "fourth": null, "fourth_percent": 0}, "nominal_atomic_percent": {"Hf": 2.04, "O": 70.89, "Ta": 25.33, "Ti": 1.75}, "method": "The learned potential PET-MAD-S 1.6 cooled 6 melts of about 102 atoms (starting temperature 4000 to 4500 K) at 88 to 98 K/ps, with its pressure corrected to DFT's, to 45% of their starting temperature, and then to 300 K in a few ps. r²SCAN+rVV10 then relaxed each glass's atoms and volume at 0 K. Springs kept the hot anions from pairing. So fast a quench leaves more disorder than a real glass has, and the composition may really crystallise or unmix. VASP then calculated the cells in r²SCAN+rVV10 at one k-point, without spin. A cell counts as relaxed if no force is over 0.15 eV/Å. A learned potential proposes how the ions follow a strain or a field, and directions in which it slides are pinned. That can leave one cell's modulus a fifth too high. The moduli are Voigt's averages, an upper bound. Neighbours are counted within 1.32 times the cation's usual distance to its three nearest anions, and their means are over the cations. The mean bond length averages each kind of bond's median. The formation energy is from the elements' crystals and molecules, whose runs had their own cutoff and k-meshes, with no correction. The electrons' responses are plain r²SCAN's. The spectrum is of independent electrons on a finer mesh, with the empty bands raised by HSE06's shift. Tauc's line is fitted where α is 30,000 to 200,000 per cm, and no gap is given where it ends well below the cells' lowest transitions. The index is at 633 nm, from ε∞ in a finite field, with that spectrum's dispersion.", "check_against_measurements": {"summary": "Against measurements on dense films and bulk glasses of oxides and oxynitrides, this method's mean error, and its root-mean-square error in a change, were: density 1% low and 5% (45 cases); Young's modulus 18% low and 21% (29 cases); index 1% high and 3% (34 cases); dielectric constant κ 3% low and 37% (76 cases); Tauc gap 13% low and 23% (31 cases, and 1 with no value). Over amorphous materials of all sorts, they were 1% high and 2% for 50 bond lengths, and 1% high and 13% for 53 coordination numbers. No formation energy or thermal conductivity was compared.", "properties": {"density": {"bar": "met", "least_change_taken_as_resolved": "12%"}, "Young's modulus": {"bar": "missed, with an error in a change of 21% (23% among films), against a bar of 11% and 64% for predicting no change", "least_change_taken_as_resolved": "26%"}, "refractive index": {"bar": "missed, with an error in a change of 4.1% among films, against a bar of 3.5% and 19% for predicting no change", "least_change_taken_as_resolved": "7%"}, "dielectric constant κ": {"bar": "missed, with an error in a change of 37% (45% among films), against a bar of 15% and 90% for predicting no change", "least_change_taken_as_resolved": "57%"}, "Tauc gap": {"bar": "missed, with an error in a change of 23%, against a bar of 9% and 39% for predicting no change", "least_change_taken_as_resolved": "26%"}, "mean bond length": {"bar": "missed, with an error in a change of 2.7% among films, against a bar of 2% and 22% for predicting no change", "least_change_taken_as_resolved": "4%"}, "mean coordination number": {"bar": "missed, with an error in a change of 13% (15% among films), against a bar of 10% and 69% for predicting no change", "least_change_taken_as_resolved": "17%"}}}, "density_g_per_cm3": {"mean": 7.476, "standard_error": 0.077, "cells": 6}, "youngs_modulus_gpa": {"mean": 101.439, "standard_error": 6.284, "cells": 6}, "refractive_index": {"mean": 2.129, "standard_error": 0.021, "cells": 4}, "static_dielectric_constant": {"mean": 20.888, "standard_error": 1.96, "cells": 4}, "tauc_gap_ev": {"mean": 4.523, "standard_error": 0.079, "cells": 4}, "mean_coordination": {"mean": 5.659, "standard_error": 0.035, "cells": 6}, "mean_bond_length_angstrom": {"mean": 1.963, "standard_error": 0.004, "cells": 6}, "formation_energy_ev_per_atom": {"mean": -3.078, "standard_error": 0.008, "cells": 6}, "reuss_lower_bound_on_youngs_modulus_gpa": 91.959, "neighbours": {"Hf": {"O": {"number": 6.333, "median_distance_angstrom": 2.098}}, "O": {"Hf": {"number": 0.174, "median_distance_angstrom": 2.098}, "Ta": {"number": 2.016, "median_distance_angstrom": 1.955}, "Ti": {"number": 0.133, "median_distance_angstrom": 1.903}}, "Ta": {"O": {"number": 5.635, "median_distance_angstrom": 1.955}}, "Ti": {"O": {"number": 5.273, "median_distance_angstrom": 1.903}}}, "spectrum": {"note": "Near and below the gap it includes the defect states that so fast a quench leaves.", "photon_energy_ev": [3.5, 4.0, 4.5, 5.0, 5.5, 6.0, 6.5, 7.0, 7.5], "epsilon_2": [0.0, 0.0, 0.023, 0.632, 2.3, 4.529, 5.426, 5.677, 5.416]}, "notes_on_the_results": {"remarks": ["HSE06's highest filled and lowest empty levels at Γ, which may be a defect's, lie 4.43, 4.56, 4.62, 4.50 eV apart in the cells. It puts the six levels on each side of the gap 1.09 eV further apart, on average, than r²SCAN does.", "Tauc's line is fitted to the cells' mean r²SCAN spectrum of independent electrons, raised by that much, where α is 30,000 to 200,000 cm⁻¹. α first reaches 10,000 cm⁻¹ at 4.70 eV and 100,000 cm⁻¹ at 5.20 eV.", "The cells' own indices are 2.168, 2.116, 2.076, 2.156, and those cells' mean density is 7.503 g/cm³."]}, "run_times": ["melt and quench on the learned potential PET-MAD-S 1.6 (with VASP's single points, to correct its pressure), 6 runs (100 to 103 atoms): 3,944 to 8,437 s each on 4 vCPUs (AMD EPYC, Intel Xeon).", "r²SCAN+rVV10 relaxation in VASP, 6 runs (100 to 103 atoms): 637 to 2,252 s each on 16 vCPUs (AMD EPYC, Intel Xeon).", "r²SCAN response to a field in VASP, 4 runs (100 to 103 atoms): 1,394 to 4,091 s each on 16 vCPUs (AMD EPYC, Intel Xeon).", "r²SCAN+rVV10 force constants in VASP, 4 runs (100 to 103 atoms): 551 to 1,047 s each on 16 vCPUs (AMD EPYC, Intel Xeon).", "r²SCAN+rVV10 elastic constants in VASP, 6 runs (100 to 103 atoms): 1,020 to 2,261 s each on 16 vCPUs (AMD EPYC, Intel Xeon).", "HSE06 levels in VASP, 4 runs (100 to 103 atoms): 325 to 398 s each on 16 vCPUs (AMD EPYC, Intel Xeon).", "r²SCAN optical spectrum in VASP, 4 runs (100 to 103 atoms): 547 to 878 s each on 16 vCPUs (AMD EPYC, Intel Xeon)."]}